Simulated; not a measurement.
{"formula": "BaAgZnGa2", "space_group": "I-4m2", "property": "optical response and colour of a metal", "method": {"name": "r²SCAN", "program": "dft", "known_error": "In our tests on 21 metals, its reflectance near 633 nm missed the measured one by 4 percentage points in the median, but by 19 to 28 in copper, TiN and AuAl₂, and in an earlier test by 38 in VN."}, "notes": ["The spectrum is that of independent particles, without local fields or spin–orbit coupling. The free electrons' damping isn't calculated, but taken as 0.1 eV. The transitions between bands are smeared by 0.1 eV, and their lifetimes, which would smooth peaks and dips, are left out.", "A reflectance is a flat surface's at normal incidence, and the colour is that of its mirror reflection in daylight. They and ε are means over polarisations. The film is free-standing and has that mean ε, and the sunlight is AM1.5G. The sphere is far smaller than the wavelength, and a value for a range is a mean over photon energy. The dip is the lowest clear local minimum from 390 to 750 nm, and its place is only rough.", "r²SCAN puts the filled d bands of Ag too high, so any transitions from them begin too low, in a true metal by some tenths of an eV.", "The lowest plasmon is taken as the first energy at which ε₁ rises through zero with an ε₂ under 2, or under 5 if that zero is sharp. The strongest peak of energy loss can lie far higher. Over 8 eV ε₁ often grazes zero, so the plasmon can be many eV wide, and another zero could have counted. Its energy hasn't been tested against measurement."], "structure": {"cell": {"a": 4.67, "c": 10.404}, "sites": [["Ba", "2a", 0, 0, 0], ["Ag", "2c", 0, 0.5, 0.25], ["Zn", "2d", 0, 0.5, 0.75], ["Ga", "4e", 0, 0, 0.3751]], "relaxed_in": "r²SCAN", "starting_structure": "a calculated one from the Alexandria database"}, "values": {"unscreened_plasma_energy_of_free_electrons_eV": 4.79, "least_unscreened_plasma_energy_over_polarisations_eV": 4.51, "polarisation_of_plasmon_and_onset": "along c", "lowest_plasmon_eV": 11.18, "interband_onset_eV": null, "reflectance_percent": {"450 nm": 58, "550 nm": 58, "633 nm": 57, "650 nm": 57}, "permittivity_at_633_nm": {"ε1": -2.7, "ε2": 17}, "dip_in_reflectance": {"wavelength_nm": 400, "reflectance_percent": 45}, "interband_ε2": {"0.5 eV": 72, "0.75 eV": 36, "1 eV": 24, "1.25 eV": 21, "1.5 eV": 18, "2 eV": 16, "3 eV": 8.4, "5 eV": 5.2}, "plasmonic_quality_−ε1/ε2_at_633_nm": 0.16, "colour_CIELAB": {"L*": 80, "a*": -2, "b*": 0, "C*": 2}, "sunlight_absorbed_by_an_opaque_piece_percent": 38, "daylight_through_a_10_nm_film_percent": 25, "width_of_hyperbolic_range_eV": 0.0, "absorption_of_a_small_sphere_in_water_um2_per_um3": {"400 to 700 nm": 21, "700 to 1350 nm": 6.1}, "mean_interband_ε2_from_800_to_2500_nm": 31}, "ground_state": {"method": "r²SCAN", "program": "dft", "energy_above_hull_meV_per_atom": 39, "magnetic_order": "none"}, "notes_on_the_results": {"notes": ["The free electrons' plasma energy is 4.79 eV (4.5 across c and 5.3 along c). The plasmon is given for light polarised along c, where the crystal conducts best. That polarisation's ε₁ first rises through zero at 3.63 eV, but with an ε₂ of 7.6 that is too damped to count as a plasmon. The lowest zero that is sharp, or has little loss, is the plasmon at 11.18 eV.", "Up to 8 eV, the mean ε₂ of the transitions between bands has a local peak of 73 at 0.5 eV. For light polarised along c, the ε₂ of the transitions between bands is already over 1 at 0.3 eV, the lowest energy that is looked at, so no onset is given. A clear window, in which it stays under 1 just above the plasmon, is looked for only where the plasmon lies under 5 eV.", "At 633 nm, by axis, ε is 0.26 + 20i across c and −8.6 + 12i along c. Depending on the polarisation, it reflects 53% across c and 64% along c, a contrast of 10 points by the unrounded values.", "The absorption of a small sphere of it in water has no strong, clear peak between 0.5 and 5 eV, but rises to 94 μm² per μm³ by 5 eV. The sphere's plasmon needs ε₁ near −3.5 and a small ε₂.", "From 1.66 eV to 2.23 eV, ε₁ is negative for one polarisation and positive for another, and that is the widest of several such stretches. But to count as hyperbolic it has to be larger in size than ε₂ in both, and no such range is 0.05 eV wide. Within that stretch it comes nearest at 1.76 eV, where ε is 2.9 + 19i across c and −8.3 + 13i along c."]}, "run_times": {"this_property": ["r²SCAN single point with independent-particle optics (5 atoms, 600 k-points, 73 bands, k·p interpolation between the k-points): 77 s on 4 vCPUs (AMD EPYC)."]}}